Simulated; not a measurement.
{"formula": "MoSe2", "space_group": "P6_3/mmc", "property": "lattice thermal conductivity", "of": {"temperature_K": 600}, "method": {"name": "the phonons' Boltzmann equation with three-phonon, four-phonon and isotope scattering, and wave-like tunnelling between branches, on forces from r²SCAN+rVV10", "program": "The DFT code, phono3py 4.13 and FourPhonon 1.3, with our own scripts for the force constants", "known_error": "In our test of r²SCAN+rVV10 near 300 K on 14 crystals of layers or chains, and none of molecules, it was typically a factor of 1.4 from the measured value, and mostly too high."}, "notes": ["The conductivity is a mean over directions, for the perfect lattice as it is at 0 K, whether or not that survives to this temperature.", "The force constants were fitted to the forces in 92 randomly displaced supercells, with Born charges found by perturbation theory with r²SCAN.", "Across weak bonds the value is the least sure: in three layered crystals, other random supercells moved it by 11 to 24%, and the ratio of the best direction to the worst by up to 37%.", "The strongest bonds set the cubic forces' share, which says little of a loosely held atom.", "The carriers' medians are weighted by the heat that each mode carries, and that of the free path needn't be the product of the other two. These medians follow whichever modes still carry the heat, so more scattering can raise them.", "The carriers' speed along a direction is only its part that way, and the figures that name no direction are of the mean.", "Branches are counted from the lowest at each wavevector.", "The phonons' mesh has 2,205 wavevectors, and a listed mode's share of the heat is that of all its equivalent wavevectors together. The modes nearest Γ also stand for the longer waves that the mesh misses, so their shares, and those of the lowest frequencies, depend on the mesh.", "The grains' walls are taken to scatter every phonon.", "Wavevectors q are in the reciprocal axes of the conventional cell.", "The remaining notes are on the crystal's structure and ground state.", "A real form can lie above another if it is made at high pressure or temperature. DFT can also misrank two forms, as r²SCAN puts rutile above anatase, and hcp Co above bcc."], "caution": "The crystal's structure or ground state is in some doubt; see the notes after the results.", "values": {"conductivity_W_per_m_K": 16, "conductivity_by_axis_W_per_m_K": {"a": 24, "b": 24, "c": 0.83}, "isotopically_pure_conductivity_W_per_m_K": 17, "conductivity_in_100_nm_grains_W_per_m_K": 9.2, "lattice_thermal_diffusivity_mm2_per_s": 8.2, "isochoric_heat_capacity_MJ_per_m3_K": 1.94, "heat_carriers": {"median_free_path_nm": 57, "median_speed_km_per_s": 2.9, "median_lifetime_ps": 14, "percent_of_heat_capacity_that_carries_half_the_heat": 3.1}, "heat_carriers_along_the_best_direction": {"median_speed_km_per_s": 2.6, "median_lifetime_ps": 14, "percent_of_heat_capacity_that_carries_half_the_heat": 1.9}, "heat_carriers_along_the_worst_direction": {"median_speed_km_per_s": 1.1, "median_lifetime_ps": 30, "percent_of_heat_capacity_that_carries_half_the_heat": 0.15}, "frequency_below_which_heat_is_carried_cm-1": {"50%": 61, "90%": 125}, "percent_of_heat_by_frequency_cm-1": {"0 to 20": 5, "20 to 40": 23, "40 to 60": 21, "60 to 80": 14, "80 to 100": 13, "100 to 120": 11, "120 to 140": 7, "over 140": 5}, "percent_of_heat_by_branch": {"1": 18, "2": 16, "3": 14, "4": 19, "5": 18, "6": 14, "7 to 18": 3}, "modes_that_carry_the_most_heat": [{"branch": 4, "at": "q = (1/21, 0, 1/5)", "equivalent_wavevectors": 12, "frequency_cm-1": 30, "speed_km_per_s": 5.1, "lifetime_ps": 73, "percent_of_heat": 3.5}, {"branch": 4, "at": "q = (1/21, 0, 0)", "equivalent_wavevectors": 6, "frequency_cm-1": 29, "speed_km_per_s": 5.2, "lifetime_ps": 100, "percent_of_heat": 2.9}, {"branch": 5, "at": "q = (1/21, 0, 2/5)", "equivalent_wavevectors": 12, "frequency_cm-1": 32, "speed_km_per_s": 4.7, "lifetime_ps": 44, "percent_of_heat": 1.7}, {"branch": 5, "at": "q = (1/21, 1/21, 1/5)", "equivalent_wavevectors": 12, "frequency_cm-1": 50, "speed_km_per_s": 4.9, "lifetime_ps": 42, "percent_of_heat": 1.6}, {"branch": 2, "at": "q = (1/21, 0, 1/5)", "equivalent_wavevectors": 12, "frequency_cm-1": 19, "speed_km_per_s": 3.0, "lifetime_ps": 71, "percent_of_heat": 1.4}, {"branch": 2, "at": "q = (1/21, 0, 0)", "equivalent_wavevectors": 6, "frequency_cm-1": 18, "speed_km_per_s": 3.2, "lifetime_ps": 130, "percent_of_heat": 1.3}, {"branch": 5, "at": "q = (1/21, 1/21, 2/5)", "equivalent_wavevectors": 12, "frequency_cm-1": 51, "speed_km_per_s": 4.8, "lifetime_ps": 32, "percent_of_heat": 1.2}, {"branch": 5, "at": "q = (1/21, 1/21, 0)", "equivalent_wavevectors": 6, "frequency_cm-1": 50, "speed_km_per_s": 4.9, "lifetime_ps": 48, "percent_of_heat": 1.0}], "heat_capacity_weighted_anharmonic_linewidth_percent_of_frequency": 0.72, "cubic_forces_at_classical_thermal_displacements_percent_of_harmonic": 18, "four_phonon_percent_of_heat_carrying_phonons_scattering": 6, "tunnelling_percent_of_conductivity": 0}, "structure": {"cell": {"a": 3.309, "c": 13.224}, "sites": [["Mo", "2b", 0, 0, 0.25], ["Se", "4f", "1/3", "2/3", 0.1248]], "relaxed_in": "r²SCAN+rVV10", "starting_structure": "a calculated one from the Materials Project"}, "ground_state": {"method": "r²SCAN+rVV10", "program": "dft", "energy_above_hull_meV_per_atom": 6, "magnetic_order": "none"}, "notes_on_the_results": {"notes": ["The conductivity would be 8% higher without four-phonon scattering, and 20% lower in the relaxation-time approximation.", "Our own correction for the longest sound waves, which phono3py's mesh samples poorly, gives 5% of the conductivity.", "A separate calculation of its harmonic spectrum, by frozen waves, found no imaginary mode at its own wavevectors.", "The remaining notes are on the crystal's structure and ground state.", "The crystal lies 6 meV per atom above another structure of this formula, one from the Materials Project in space group R3m.", "At its size, the gap in r²SCAN+rVV10 is typically 20 to 40% too narrow, by our tests, and can be under half the real one."]}, "run_times": {"this_property": ["Drawing of randomly displaced supercells: 1 s on 4 vCPUs (AMD EPYC).", "r²SCAN+rVV10 single point, 76 runs: from 6 s (24 atoms, 20 k-points) to 17 s (30 atoms, 24 k-points) on 16 vCPUs (AMD EPYC), summing to 14 min.", "r²SCAN+rVV10 single point, 20 runs: from 13 s (18 atoms, 20 k-points) to 26 s (24 atoms, 15 k-points) on 4 vCPUs (AMD EPYC), summing to 6.0 min.", "r²SCAN DFPT permittivity and Born charges with their ground state (6 atoms, 128 k-points, 128-point k-mesh for the density and further k-points of its own for the field's response): 27 s on 4 vCPUs (Intel Xeon 6975P-C).", "phono3py and FourPhonon, phonon Boltzmann transport with three-phonon scattering and randomly sampled four-phonon processes, after a fit of force constants to given forces (6 atoms, 2,205 three-phonon q-points): 4.0 min on 16 vCPUs (AMD EPYC).", "Together these used 5.2 vCPU-hours."]}}